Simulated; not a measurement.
{"formula": "Ba2Te3O8", "space_group": "C2/c", "property": "large polarons", "method": {"name": "r²SCAN+rVV10, by Fröhlich's model and Feynman's solution of it, from the band masses, the Born charges and the vibrations at Γ, with the response to a field in r²SCAN", "program": "dft", "known_error": "In our tests on six simple semiconductors and halides, the electrons' coupling lay within 20% of the value that follows from measurements in five (listed by Devreese, arXiv:cond-mat/0004497) and was half of it in CuCl (whose measured phonon we took from memory), and holes, edges of d or f bands and compounds of Pb, Bi or Po weren't tested."}, "notes": ["Spin–orbit coupling is left out. Where an edge is made of the levels of Te, other than s levels, it can change that carrier's mass severalfold, and the other values change with the mass.", "Masses are in electron masses, at the polar phonons' energy from each band edge, and α is the Fröhlich coupling. The model leaves out short-range forces, which can trap a carrier whatever its α.", "Here k is in the reciprocal vectors of the cell that is given.", "The remaining notes are on the crystal's structure and ground state.", "The gap in r²SCAN+rVV10 is typically 20 to 30% too narrow, by our tests."], "structure": {"cell": {"a": 14.74, "b": 6.309, "c": 13.724, "beta": 98.93}, "sites": [["Ba", "8f", 0.2248, 0.1301, 0.3528], ["Te", "4e", 0, 0.8442, 0.25], ["Te", "8f", 0.1183, 0.0955, 0.084], ["O", "8f", 0.0522, 0.0245, 0.3496], ["O", "8f", 0.1219, 0.1225, 0.6843], ["O", "8f", 0.1738, 0.3016, 0.1693], ["O", "8f", 0.2202, 0.021, 0.5394]], "relaxed_in": "r²SCAN+rVV10", "starting_structure": "a guess, made by putting other elements into another crystal's structure, and relaxing or resizing it with learned potentials"}, "values": {"electron_frohlich_coupling": 6.87, "electron_polaron_binding_meV": null, "electron_polaron_mass_m_e": null, "hole_frohlich_coupling": null, "hole_polaron_binding_meV": null, "hole_polaron_mass_m_e": null, "mean_longitudinal_polar_phonon_meV": 41}, "ground_state": {"method": "r²SCAN+rVV10", "program": "dft", "energy_above_hull_meV_per_atom": 96, "magnetic_order": "none"}, "notes_on_the_results": {"notes": ["ε∞ is 2.78 and ε₀ is 6.74, and 1/ε∞ − 1/ε₀, as a mean over directions, is 0.208. The longitudinal polar modes that screen most lie between 16 and 96 meV. One mean stands for them only roughly.", "Electrons, at the zone-boundary point k = (0.5, 0.5, −0.5): the conductivity mass is 2.7, and α uses ⟨√m⟩² = 2.9. Summed over the polar modes, α is 6.87, and with a mean phonon of 41 meV the length √(ħ/2mω) is 5.6 Å. The polaron is bound by 324 meV, and its mass is 53. With the band's anisotropy, the coupling adds to the polaron's mass, to first order, as α = 8.52 would in a round band. By direction and band, the masses run from about 1.3 to 8.8 or more, so one mass stands for them only roughly. The polaron's binding and mass count as no value, since so strongly coupled a carrier may well trap itself and hop, which a large polaron's model doesn't describe.", "Holes, at a point near k = (0.25, 0.44, −0.42): by our interpolation, one of their bands is flat, or curves the other way, in some direction, so no mass is given, and the model isn't applied.", "Each band within 0.12 eV of an edge is calculated out to 0.4 Å⁻¹ from it, and interpolated smoothly between the calculated directions. The conductivity mass is from the carriers' mean squared speed in those bands, by Boltzmann's weights. Their kT is set to two fifths of the phonons' energy, so that a parabolic band's current would be carried at that energy.", "For the coupling and the range of masses, a band is taken as a parabola in each direction, which understates α and the polaron's mass where it flattens further out. Where it doesn't reach the phonons' energy, the parabola is fitted where it comes nearest to that, and is rough. In the coupling, a split-off band counts by its Boltzmann factor at 300 K, or is left out if it's over 0.04 eV away and flat in some direction. A polaron's mass is the conductivity mass times the factor that Feynman's whole solution gives for the ellipsoid that best fits its band."]}, "run_times": {"this_property": ["r²SCAN+rVV10 finite-difference Γ-point phonons with their ground state (26 atoms, 16 k-points): 2.8 min on 16 vCPUs (AMD EPYC).", "r²SCAN DFPT permittivity and Born charges with their ground state (26 atoms, 16 k-points, further k-points of its own for the field's response): 28 s on 16 vCPUs (Intel Xeon).", "r²SCAN+rVV10 single point with band energies, 2 runs (26 atoms, 16 k-points): 56 s (bands at 189 k-points) and 74 s (bands at 393 k-points) on 16 vCPUs (Intel Xeon).", "r²SCAN+rVV10 single point with band energies (26 atoms, 16 k-points, bands at 1 k-point): 22 s on 4 vCPUs (Intel Xeon).", "r²SCAN+rVV10 single point with band energies (26 atoms, 16 k-points, bands at 393 k-points): 1.9 min on 16 vCPUs (Intel Xeon).", "Together these used 2.0 vCPU-hours."]}}